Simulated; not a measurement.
{"step": "CHC(CH)CH* → CHCCH* + CH*", "face": "hexagonal MoSi₂(10-11)", "about": "Part of a network of reactions for the thermal atomic layer deposition of MoSi2 on itself. The slab was cut from the crystal at rev-vdW-DF2's lattice (a = 4.612, c = 6.600 Å), and is 6.8 Å thick, with its lowest 45% of atoms held and Si outermost. In rev-vdW-DF2 it had the lowest surface energy, by only 0.7%, of 24 endings of 6 low-index faces that aren't polar, each in its smallest cell, at chemical potentials midway between those of the film's equilibria with its two neighbouring solids. In rev-vdW-DF2's tests of this slab with Cl, CO and an adatom, a finer k-mesh than the energies' moved an energy of adsorption by up to 0.02 eV (1.5%), a wider cell (where the site was the same) by 0.02 eV (1.3%), and more held layers by 0.03 eV (2.0%), where the percentages are of those energies' mean size. The solid MoSi2 of a cycle's reactions is the usual form, against which this one's static energy is +0.028 eV an atom in rev-vdW-DF2. The film is taken to be this form of the crystal, though it may grow in another, or be amorphous.", "method": "Plane-wave PAW DFT in our DFT code. rev-vdW-DF2 made the structures and vibrations, from starts that learned potentials proposed, and r²SCAN+rVV10, optB88-vdW and RPBE are single points on those structures. optB88-vdW is close kin to rev-vdW-DF2, so their agreement shows little, and RPBE has no dispersion, so it binds large fragments too weakly. A star marks what is adsorbed. Each fragment is alone in its cell on a clean face, where a film that grows is crowded and rough. Energies are electronic, with no zero-point energy unless they say so. The slab is Mo18Si42, with its lowest 27 atoms held, in a cell of 1.07 nm² by 22.5 Å, with a dipole correction. Its k-mesh is 2×2 shifted for structures and 3×3 for energies, which are extrapolated from a Gaussian smearing of 0.2 eV. Each energy had a search for lower electronic states. rev-vdW-DF2's also tested for a magnet, and the other methods have spin only where it found one. Wavenumbers are with the slab held still, so by the reduced mass the stretch of a bond to one of its atoms is too low, by up to about half where that atom is much the lighter. Reactants and products are each at their lowest found, and apart, from runs that aren't among those timed here. Atoms count as bonded within 1.22 times the sum of their covalent radii plus 0.1 Å, and hollows of different stacking aren't told apart.", "search": "The learned potential PET-MAD began 18 scans and 40 guesses with the bonds half made, and refined the lowest, which it also tried at 24 other places. Another learned potential climbed from 32 copies of the lowest tops. DFT tried 2 of the lowest paths, and a lower one may exist. Moves between sites and conformers are taken to be faster than the step. One calculator jumped between all these structures, which is the likely cause of any warning on its trajectory's energy.", "known_errors": ["Against 15 barriers of small molecules on Ru, Rh, Ir and NiAl, derived from measurements (three are those of functionals that match molecular beams, one of them RPBE), the mean absolute error was 0.41 eV (46% of the mean size) in rev-vdW-DF2, 0.50 (55%) in r²SCAN+rVV10, 0.35 (39%) in optB88-vdW and 0.16 (18%) in RPBE. On average rev-vdW-DF2 put the 7 from the gas 0.56 eV (77%) too low, the 5 splittings on the surface 0.29 eV (31%) too low and the 3 recombinations 0.28 eV (22%) too high. In rev-vdW-DF2, 29 differences between them of over 0.2 eV (0.87 on average) were 58% off, and 86% had the right sign. So rev-vdW-DF2 missed our pass mark (0.2 eV and 25%, with differences under 50% off and 85% right in sign). RPBE met it. Trends between faces are barely tested. No measured case had a halogen, a precursor or a large ligand, or was on Mo or a silicide.", "A random 162 steps were searched again on PET-MAD alone, about three times as hard and from another seed. In rev-vdW-DF2 its top was over 0.1 eV lower (about 14% of a typical barrier) in 24, and that much higher in 11. Only 10 of the lower ones were converged saddles that lead to the products, and those were at most 0.5 eV lower.", "As a test of the program alone, VASP made r²SCAN+rVV10 single points on the same structures for 1099 steps of smaller fragments without spin. Its barriers differed from our DFT code's by a mean 0.004 eV (0.6% of their mean size), and by at most 0.03."], "outcome": "The top is a saddle that was converged on DFT's forces, with a negative curvature along its mode. DFT relaxations from its two sides gave the structures before and after it. Those could stop at 0.05 eV/Å, so either may be a shelf and no true minimum.", "top_above_the_reactants_eV": {"rev-vdW-DF2": 1.38, "r²SCAN+rVV10": 1.48, "optB88-vdW": 1.38, "RPBE": 1.38, "range": "0.10 eV, 7% of their mean size (0.10 eV without RPBE)"}, "reaction_energy_eV": {"rev-vdW-DF2": 0.02, "r²SCAN+rVV10": -0.12, "optB88-vdW": 0.08, "RPBE": -0.13, "range": "0.21 eV, of values near zero (0.20 eV without RPBE)", "signs": "differ"}, "rates": {"about": "By transition-state theory, at kT/h over the highest in free energy of the top and the two sides, with no tunnelling, diffusion or count of equivalent paths. Where two fragments meet, a constant is per site, and is to be multiplied by both coverages. The adsorbate's atoms vibrate harmonically on a rigid slab, with imaginary modes and those under 50 cm⁻¹ raised to that, which understates the entropy of what is loosely bound.", "°C": [200, 300, 400], "forward": {"rev-vdW-DF2_zero_point_change_to_the_top_eV": -0.12, "rev-vdW-DF2_prefactor_over_the_top_at_300_°C_per_s": "1.7e+13", "log10_rate_constant_per_s": {"rev-vdW-DF2": [-0.3, 2.2, 3.9], "r²SCAN+rVV10": [-1.4, 1.2, 3.1], "optB88-vdW": [-0.3, 2.1, 3.9], "RPBE": [-0.4, 2.1, 3.8], "range": [1.1, 1.0, 0.8], "range_without_RPBE": [1.1, 1.0, 0.8]}}, "backward": {"rev-vdW-DF2_zero_point_change_to_the_top_eV": -0.04, "rev-vdW-DF2_prefactor_over_the_top_at_300_°C_per_s": "1.1e+13", "log10_rate_constant_per_s": {"rev-vdW-DF2": [-1.0, 1.5, 3.3], "r²SCAN+rVV10": [-3.6, -0.6, 1.4], "optB88-vdW": [-0.4, 2.0, 3.7], "RPBE": [-2.7, 0.1, 2.1], "range": [3.2, 2.6, 2.3], "range_without_RPBE": [3.2, 2.6, 2.3]}}}, "in_rev-vdW-DF2": {"apart": {"CHC(CH)CH*": "C to 1 Mo and 1 Si (×3); C to 1 Mo", "CH*": "C to 1 Mo and 3 Si", "CHCCH*": "C to 2 Si; C to 1 Mo and 1 Si (×2)"}, "along_the_path": {"before": {"eV_against_the_top_on_the_structures_mesh": -1.41, "parting_C1–C3_Å": 1.47, "bonded": "C to 1 Mo and 1 Si (×3); C to 1 Mo"}, "top": {"eV_against_the_top_on_the_structures_mesh": 0.0, "parting_C1–C3_Å": 2.13, "bonded": "C to 1 Mo and 2 Si; C to 1 Mo; C to 1 Mo and 1 Si (×2)"}, "after": {"eV_against_the_top_on_the_structures_mesh": -0.27, "parting_C1–C3_Å": 2.71, "bonded": "C to 1 Mo and 2 Si; C to 1 Mo; C to 1 Mo and 1 Si (×2)"}}, "at_the_top": {"bonds_to_the_slab_Å": {"C1–Si(s)": [1.86, 2.01], "C1–Mo(s)": [2.27], "C3–Mo(s)": [2.21], "C4–Si(s)": [1.88], "C4–Mo(s)": [2.4], "C6–Si(s)": [1.94], "C6–Mo(s)": [2.28]}, "own_bonds_Å": {"C1–H2": 1.1, "C3–C4": 1.38, "C4–H5": 1.09, "C3–C6": 1.42, "C6–H7": 1.1}, "bader_charge_e": -3.02, "bader_charges_e": {"C1": -1.46, "H2": 0.08, "C3": -0.24, "C4": -0.74, "H5": 0.06, "C6": -0.78, "H7": 0.05}, "work_function_eV": {"clean": 5.07, "with_it": 4.57}, "d_band_centre_of_the_bonded_atoms_when_clean_eV": -0.19, "largest_move_of_a_slab_atom_Å": 0.77, "wavenumbers_cm-1": "375i 260 303 359 381 442 518 558 570 631 709 756 789 813 909 1068 1106 1439 2959 3022 3045", "structure_Å": "C1 0.00 0.00 0.60; H2 -0.09 -0.09 1.69; C3 -1.37 -1.64 0.55; C4 -2.52 -0.94 0.85; H5 -2.55 -0.10 1.54; C6 -0.89 -2.98 0.43; H7 -0.43 -3.45 1.31; Mo(s) -1.40 -0.25 -1.17; Si(s) 1.23 -0.82 -0.53; Si(s) -0.20 1.93 0.09; Si(s) -4.13 -1.68 0.21; Mo(s) 0.08 -3.01 -1.63; Si(s) -2.13 -4.16 -0.50"}}, "notes_on_the_results": {"doubts": ["The top moves an atom of the slab by 0.77 Å, so it doesn't simply lie on the face as that was cut."]}, "run_times": ["a search for a fragment's poses with the learned potential PET-MAD (67 atoms): 305 s on 16 vCPUs (AMD EPYC).", "a search for a step's saddles with the learned potential PET-MAD (67 atoms): 321 s on 16 vCPUs (AMD EPYC).", "rev-vdW-DF2 search for a saddle and its ends in our DFT code, with the learned potential PET-MAD choosing the steps (67 atoms): 818 s on 16 vCPUs (Intel Xeon).", "rev-vdW-DF2 relaxation of a slab in our DFT code (60 atoms): 35 s on 16 vCPUs (Intel Xeon).", "rev-vdW-DF2 single point on a slab in our DFT code, with a search for lower electronic states, 3 runs (60 to 67 atoms): 17 to 393 s each on 16 vCPUs (AMD EPYC, Intel Xeon).", "r²SCAN+rVV10 single point on a slab in our DFT code, with a search for lower electronic states, 2 runs (60 to 67 atoms): 61 to 125 s each on 16 vCPUs (AMD EPYC, Intel Xeon).", "optB88-vdW single point on a slab in our DFT code, with a search for lower electronic states, 2 runs (60 to 67 atoms): 56 to 101 s each on 16 vCPUs (Intel Xeon).", "RPBE single point on a slab in our DFT code, with a search for lower electronic states, 2 runs (60 to 67 atoms): 34 to 79 s each on 16 vCPUs (Intel Xeon).", "searches for saddles and their ends with a learned potential, and not DFT (67 atoms): 16 s on one shared H100.", "rev-vdW-DF2 force constants of an adsorbate by finite differences in our DFT code, 2 runs (67 atoms): 144 to 377 s each on 16 vCPUs (AMD EPYC, Intel Xeon)."]}